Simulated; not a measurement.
{"formula": "Nb5S8", "space_group": "P312", "property": "Bader charges", "method": {"name": "r²SCAN+rVV10, with Bader's analysis of the density", "program": "our DFT code", "known_error": "In our tests on over 100 crystals, our DFT code's and VASP's mean charges of an element differed by 0.01 e in the median, and by about 0.3 e at most, in perchlorates, where our DFT code's match a calculation with all the electrons."}, "notes": ["Sites are numbered by element in the order of the structure's list, and are given only where an element's atoms differ by 0.05 e or more.", "A Bader charge is not an oxidation state: in a salt it's usually smaller, and in an alloy it also counts how the atoms share the space.", "Our own script averages the atoms' charges, and gives any maximum of the density on a bond between two like atoms of a non-metal or metalloid to those atoms.", "Electrons between the atoms, as in an electride, count as an atom's unless the density has a maximum there.", "The remaining notes are on the crystal's structure and ground state.", "r²SCAN+rVV10 can give a metal moments that are too large, or that the real one lacks, and can choose the wrong order."], "caution": "The crystal's structure or ground state is in some doubt; see the notes after the results.", "values": {"mean_charges_e": {"Nb": 1.57, "S": -0.98}, "charges_of_unlike_sites_e": {"Nb1": 1.61, "Nb2": 1.51, "Nb3": 1.6, "Nb4": 1.51, "Nb5": 1.65, "Nb6": 1.6, "Nb7": 1.51, "Nb8": 1.6, "S1": -1.04, "S2": -0.85, "S3": -1.02, "S4": -1.02}, "mean_basin_volumes_Å3": {"Nb": 13.3, "S": 21.8}}, "structure": {"cell": {"a": 5.78, "c": 24.923}, "sites": [["Nb", "1a", 0, 0, 0], ["Nb", "2g", 0, 0, 0.1278], ["Nb", "2g", 0, 0, 0.3805], ["Nb", "2h", "1/3", "2/3", 0.1261], ["Nb", "2h", "1/3", "2/3", 0.2544], ["Nb", "2h", "1/3", "2/3", 0.3815], ["Nb", "2i", "2/3", "1/3", 0.1269], ["Nb", "2i", "2/3", "1/3", 0.3805], ["S", "6l", 0.0001, 0.3333, 0.6829], ["S", "6l", 0.3334, 0.0014, 0.5574], ["S", "6l", 0.3349, 0.0011, 0.0639], ["S", "6l", 0.3349, 0.0021, 0.1901]], "relaxed_in": "r²SCAN+rVV10", "starting_structure": "a calculated one from the Materials Project"}, "ground_state": {"method": "r²SCAN+rVV10", "program": "our DFT code", "energy_above_hull_meV_per_atom": 12, "magnetic_order": "ferrimagnetic", "kind_of_order_is_decided_in_this_method": false}, "notes_on_the_results": {"notes": ["The remaining notes are on the crystal's structure and ground state.", "An estimate puts this formula's other structure higher. It rests on a stored DFT result in ABINIT's r²SCAN, shifted by a fit to the scale of our DFT code's r²SCAN+rVV10. Only the shift depends on a structure that a learned potential relaxed.", "The magnetic order is undecided, since the lowest states are too close to rank with confidence."]}, "run_times": {"this_property": ["Our DFT code, r²SCAN+rVV10 single point with Bader charges (39 atoms, 162 k-points, spin-polarised): 3.5 min on 16 vCPUs (AMD EPYC)."]}}